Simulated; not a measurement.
{"formula": "Bi2TeSe2", "space_group": "R3m", "property": "Seebeck coefficient against doping and temperature", "of": {"carriers": "holes"}, "method": {"name": "Boltzmann equation at a constant relaxation time, on r²SCAN's bands with spin–orbit coupling and without rVV10", "program": "The DFT code and BoltzTraP2 26.3.1", "known_error": "In our tests on six undoped semimetals at 300 K, it had the wrong sign in four, and missed the measured coefficients by 9 to 177 μV/K. In later tests with the DFT code on ScAs and WSi₂, whose bands overlap by over 1 eV, it had the right signs, and missed their small coefficients by up to 7 μV/K. In our tests on 18 doped crystals with gaps under 1 eV in r²SCAN, it missed 76 measured coefficients by 24 μV/K in the median, and nine in ten by under 100. Our checks add no k-points between the lines that a note describes, so a value can occasionally be off by several times what they show, above all where many bands cross near an edge, as in a supercell."}, "notes": ["The undoped values hang on the gap, and the coefficient above all on the assumption that electrons and holes have the same relaxation time.", "Each mass is that of one parabolic band with as many holes and the same conductivity or Seebeck coefficient. Those are of the holes alone, and count the undoped crystal's own among them.", "The values without an axis are for grains of all orientations side by side.", "While one sign of carrier conducts, the coefficient depends on how the relaxation time changes with energy, and not on its length. The second set of values has scattering in proportion to the density of states, which in doped crystals missed measurements by more, nearly always falling short, and sometimes had the wrong sign.", "Doping only moves the Fermi level in the static crystal's bands, which is crude at 10²¹ per cm³. Phonon drag and polarons are left out, and whether the crystal can be so doped or so heated isn't calculated.", "The remaining notes are on the crystal's structure and ground state.", "The ground state's two gaps alone don't show whether spin–orbit coupling has inverted the bands.", "Without spin–orbit coupling, the gap in r²SCAN+rVV10 of a compound of Pb, Bi or Po can be far wider than the real one, as it is in PbTe and Bi₂Te₃.", "With spin–orbit coupling a gap in r²SCAN+rVV10 is usually too narrow, unless the bands are inverted, so it needn't be nearer the real one than the gap without."], "caution": "Some of these results are doubtful; see the notes after them.", "structure": {"cell": {"a": 4.223, "c": 30.063}, "sites": [["Bi", "3a", 0, 0, 0], ["Bi", "3a", 0, 0, 0.2074], ["Te", "3a", 0, 0, 0.3927], ["Se", "3a", 0, 0, 0.6028], ["Se", "3a", 0, 0, 0.8235]], "relaxed_in": "r²SCAN+rVV10", "starting_structure": "a calculated one from the Materials Project"}, "values": {"net_doping_per_cm3": [1e+18, 1e+19, 1e+20, 1e+21], "seebeck_coefficient_microvolt_per_K": {"300 K": [118, 223, 138, 38], "600 K": [9, 138, 212, 88], "900 K": [-1, 39, 219, 136]}, "seebeck_coefficient_with_scattering_by_density_of_states_microvolt_per_K": {"300 K": [-69, 68, 12, 9], "600 K": [-99, -91, 22, 22], "900 K": [-79, -82, -50, 30]}, "seebeck_coefficient_by_axis_microvolt_per_K": {"a": {"300 K": [111, 219, 134, 36], "600 K": [-10, 118, 205, 82], "900 K": [-26, 12, 203, 128]}, "c": {"300 K": [168, 250, 160, 48], "600 K": [157, 260, 245, 106], "900 K": [194, 229, 290, 160]}}, "conductivity_over_relaxation_time_1e18_per_ohm_m_s": {"300 K": [0.24, 0.94, 7.1, 41], "600 K": [1.3, 1.4, 5.9, 40], "900 K": [3.3, 3.3, 5.7, 37]}, "conductivity_over_relaxation_time_by_axis_1e18_per_ohm_m_s": {"a": {"300 K": [0.31, 1.2, 9.0, 48], "600 K": [1.7, 1.8, 7.3, 46], "900 K": [4.5, 4.3, 6.9, 43]}, "c": {"300 K": [0.085, 0.38, 3.4, 28], "600 K": [0.44, 0.57, 3.2, 27], "900 K": [1.1, 1.2, 3.2, 27]}}, "undoped_seebeck_coefficient_microvolt_per_K": {"300 K": -24, "600 K": -6, "900 K": -6}, "undoped_seebeck_coefficient_with_scattering_by_density_of_states_microvolt_per_K": {"300 K": -135, "600 K": -98, "900 K": -78}, "undoped_seebeck_coefficient_by_axis_microvolt_per_K": {"a": {"300 K": -30, "600 K": -24, "900 K": -30}, "c": {"300 K": null, "600 K": 141, "900 K": 190}}, "undoped_conductivity_over_relaxation_time_1e18_per_ohm_m_s": {"300 K": 0.23, "600 K": 1.3, "900 K": 3.4}, "undoped_conductivity_over_relaxation_time_by_axis_1e18_per_ohm_m_s": {"a": {"300 K": 0.31, "600 K": 1.8, "900 K": 4.5}, "c": {"300 K": 0.078, "600 K": 0.44, "900 K": 1.1}}, "undoped_carriers_of_each_sign_per_cm3": {"300 K": 8e+17, "600 K": 6.8e+18, "900 K": 2.3e+19}, "fermi_level_below_the_valence_band_top_eV": {"300 K": [-0.04, 0.02, 0.11, 0.28], "600 K": [-0.08, -0.05, 0.06, 0.27], "900 K": [-0.12, -0.11, 0.0, 0.24]}, "conductivity_mass_in_electron_masses": {"300 K": [0.27, 0.3, 0.4, 0.68], "600 K": [0.43, 0.43, 0.48, 0.71], "900 K": [0.56, 0.56, 0.58, 0.76]}, "seebeck_mass_in_electron_masses": {"300 K": [0.45, 0.58, 1.2, 1.3], "600 K": [1.0, 1.1, 1.2, 1.5], "900 K": [1.3, 1.4, 1.4, 1.8]}, "highest_power_factor_over_relaxation_time_1e10_W_per_m_K2_s": {"300 K": 14, "600 K": 33, "900 K": 68}, "doping_at_that_power_factor_per_cm3": {"300 K": 1e+20, "600 K": 3e+20, "900 K": 1e+21}, "seebeck_coefficient_at_that_power_factor_microvolt_per_K": {"300 K": 119, "600 K": 142, "900 K": 136}, "gap_of_these_bands_eV": 0.08}, "ground_state": {"method": "r²SCAN+rVV10", "program": "dft", "energy_above_hull_meV_per_atom": 1, "magnetic_order": "none"}, "notes_on_the_results": {"notes": ["The undoped crystal's own electrons and holes change the coefficient by 10 μV/K or more up to 10¹⁸ per cm³ at 300 K, up to 10¹⁹ at 600 K and up to 10²⁰ at 900 K, and the second set's often at heavier doping and lower temperature too. Those values, of which some even have their sign reversed, hang on the gap, and on giving electrons and holes the same relaxation time. r²SCAN usually makes a gap too narrow. HSE06 gives these bands a gap of 0.05 eV.", "The bands have a gap of 0.08 eV, against a gap of 0.65 eV without spin–orbit coupling. A narrow gap or an overlap can change much with the method, and these results with it.", "Within 0.3 eV of their top, the valence bands have maxima at a point near k = (0.01, 0.02, 0.05) (one valley, in one spin–orbit branch) and at a point near k = (0, 0.08, 0.92) (6 valleys, in one spin–orbit branch, 0.10 eV lower). Here k is in the reciprocal axes of the conventional cell. Valleys with a barrier of under 15 meV between them count as one. Where the coupling parts the spins, a valley that is named for a point may lie beside it. Where two bands cross, the interpolation can make the crossing look like a valley.", "The sums count the calculated bands' states within 1.2 eV of the band edges, with BoltzTraP2's limit on the Fermi function's argument (fd._FD_XMAX) set to 60. For the second set, our script finds the mean squared velocity at each energy in bins of 0.005 meV, on up to eight randomly shifted k-meshes.", "BoltzTraP2 interpolated the bands from 1,522 k-points that symmetry leaves distinct, and misses further points near the edges by about 1 meV. The crystal's lattice planes lie up to 10.0 Å apart, so each k-point near a band edge was put on a line of 16 across the zone, at right angles to those planes. As a check, the sums were repeated with lines of half as many, and with a Fourier series that is smoother from one line to the next, and on a coarser mesh of the interpolated bands, each time with other random shifts. That changes the given tables of Seebeck coefficients and conductivities by 4% or less, with a coefficient's size taken as at least 86 μV/K and at most 500. Any that it changes by over 5%, or doesn't give, is null, as is an axis's coefficient wherever its conductivity is. So is any mass or power factor that rests on one, or itself changes by over 10%, or whose best doping isn't settled.", "The highest power factor is sought among the dopings of 10¹⁷ to 10²¹ per cm³ that give the coefficient the carriers' own sign, and leave the Fermi level within 0.5 eV of the gap. At 900 K it is still rising at one of those limits.", "The remaining notes are on the crystal's structure and ground state.", "Learned potentials relaxed some other structures of this formula and put them higher, and DFT didn't calculate them, so one may still be lower."]}, "run_times": {"this_property": ["r²SCAN single point, 2 runs (5 atoms): 6 s (100 k-points) and 9 s (338 k-points) on 4 vCPUs (AMD EPYC).", "r²SCAN single point with band energies, 2 runs (5 atoms, 169 k-points): 7 s (bands at 3 k-points) and 17 s (bands at 88 k-points) on 4 vCPUs (AMD EPYC).", "r²SCAN+SOC single point with band energies, 3 runs (5 atoms, 121 k-points): from 14 s (bands at 42 k-points) to 44 s (bands at 177 k-points) on 16 vCPUs (Intel Xeon), summing to 99 s.", "r²SCAN+SOC single point with band energies (5 atoms, 121 k-points, bands at 29 k-points): 50 s on 4 vCPUs (Intel Xeon).", "r²SCAN+SOC single point with band energies, 5 runs (5 atoms, 121 k-points): from 4.8 min (bands at 242 k-points) to 6.2 min (bands at 243 k-points) on 4 vCPUs (Intel Xeon), summing to 28 min.", "BoltzTraP2, band interpolation and Boltzmann transport, 4 runs (5 atoms, 10 bands): from 48 s to 1.7 min (both of those: 1,522 irreducible k-points) on 4 vCPUs (AMD EPYC), summing to 5.1 min.", "BoltzTraP2, band interpolation and search for valleys (5 atoms, 10 bands, 315 irreducible k-points): 13 s on 4 vCPUs (AMD EPYC).", "Together these used 2.7 vCPU-hours."]}}